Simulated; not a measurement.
{"formula": "RbCl", "space_group": "Fm-3m", "property": "large polarons", "method": {"name": "r²SCAN+rVV10, by Fröhlich's model and Feynman's solution of it, from the band masses, the Born charges and the vibrations at Γ, with the response to a field in r²SCAN", "program": "dft", "known_error": "In our tests on six simple semiconductors and halides, the electrons' coupling lay within 20% of the value that follows from measurements in five (listed by Devreese, arXiv:cond-mat/0004497) and was half of it in CuCl (whose measured phonon we took from memory), and holes, edges of d or f bands and compounds of Pb, Bi or Po weren't tested."}, "notes": ["Masses are in electron masses, at the polar phonons' energy from each band edge, and α is the Fröhlich coupling. The model leaves out short-range forces, which can trap a carrier whatever its α.", "The remaining notes are on the crystal's structure and ground state.", "The gap of a halide in r²SCAN+rVV10 is typically 25 to 35% too narrow, by our tests."], "caution": "Some of these results are doubtful; see the notes after them.", "structure": {"cell": {"a": 6.547}, "sites": [["Rb", "4a", 0, 0, 0], ["Cl", "4b", 0.5, 0.5, 0.5]], "relaxed_in": "r²SCAN+rVV10", "starting_structure": "a measured one from the Crystallography Open Database"}, "values": {"electron_frohlich_coupling": 3.55, "electron_polaron_binding_meV": 83, "electron_polaron_mass_m_e": 0.93, "hole_frohlich_coupling": 9.49, "hole_polaron_binding_meV": null, "hole_polaron_mass_m_e": null, "mean_longitudinal_polar_phonon_meV": 22}, "ground_state": {"method": "r²SCAN+rVV10", "program": "dft", "energy_above_hull_meV_per_atom": 0, "magnetic_order": "none"}, "notes_on_the_results": {"notes": ["ε∞ is 2.28 and ε₀ is 4.57, and 1/ε∞ − 1/ε₀, as a mean over directions, is 0.220. The longitudinal polar modes that screen most lie at about 22 meV.", "Electrons, at Γ: the conductivity mass is 0.42, and α uses ⟨√m⟩² = 0.42. Summed over the polar modes, α is 3.55, and with a mean phonon of 22 meV the length √(ħ/2mω) is 20.1 Å. The polaron is bound by 83.2 meV, and its mass is 0.93.", "Holes, at Γ: the conductivity mass is 3.1, and α uses ⟨√m⟩² = 3.0, over 3 bands. Summed over the polar modes, α is 9.49, and with a mean phonon of 22 meV the length √(ħ/2mω) is 7.5 Å. The polaron is bound by 277 meV, and its mass is 370. The bands' mixing, which is left out, would make the polaron heavier. By direction and band, the masses run from about 0.70 to 8.7 or more, so one mass stands for them only roughly. The polaron's binding and mass count as no value, since so strongly coupled a carrier may well trap itself and hop, which a large polaron's model doesn't describe."]}, "run_times": {"this_property": ["r²SCAN+rVV10 finite-difference Γ-point phonons with their ground state (2 atoms, 5×5×5 k-mesh): 8 s on 4 vCPUs (Intel Xeon).", "r²SCAN DFPT permittivity and Born charges with their ground state (2 atoms, 5×5×5 k-mesh, further k-points of its own for the field's response): 8 s on 4 vCPUs (AMD EPYC).", "r²SCAN+rVV10 single point with band energies (2 atoms, 5×5×5 k-mesh, bands at 49 k-points): 3 s on 4 vCPUs (AMD EPYC).", "Together these used 76 vCPU-seconds."]}}